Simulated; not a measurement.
{"formula": "Ba2LaTaO6", "space_group": "P2_1/c", "property": "Seebeck coefficient against doping and temperature", "of": {"carriers": "holes"}, "method": {"name": "Boltzmann equation at a constant relaxation time, on r²SCAN's bands with spin–orbit coupling", "program": "The DFT code and BoltzTraP2 26.3.1", "known_error": "In our only tests with gaps over 1 eV in r²SCAN, on three oxides and TiCoSb, whose gaps reach 2.2 eV, it fell short of all 14 measured coefficients, typically by a third. Our checks add no k-points between the lines that a note describes, so a value can occasionally be off by several times what they show, above all where many bands cross near an edge, as in a supercell."}, "notes": ["Each mass is that of one parabolic band with as many holes and the same conductivity or Seebeck coefficient.", "The values without an axis are for grains of all orientations side by side. In so low a symmetry the axes are the conductivity's principal ones, which are found anew at each doping and temperature.", "While one sign of carrier conducts, the coefficient depends on how the relaxation time changes with energy, and not on its length. The second set of values has scattering in proportion to the density of states, which in doped crystals missed measurements by more, nearly always falling short, and sometimes had the wrong sign.", "Doping only moves the Fermi level in the static crystal's bands, which is crude at 10²¹ per cm³. Phonon drag and polarons are left out, and whether the crystal can be so doped or so heated isn't calculated.", "The remaining notes are on the crystal's structure and ground state.", "In a wide-gap oxide of Ti, V, Nb, Ta, Mo or W, the gap in r²SCAN is typically 0 to 15% below the measured edge of absorption, by our tests."], "caution": "Some of these results are doubtful; see the notes after them.", "structure": {"cell": {"a": 6.165, "b": 6.097, "c": 10.537, "beta": 125.15}, "sites": [["Ba", "4e", 0.2585, 0.0067, 0.752], ["La", "2a", 0, 0, 0], ["Ta", "2d", 0.5, 0, 0.5], ["O", "4e", 0.2029, 0.0045, 0.2737], ["O", "4e", 0.3053, 0.7222, 0.0387], ["O", "4e", 0.3227, 0.2395, 0.5391]], "relaxed_in": "r²SCAN", "starting_structure": "a calculated one from the Materials Project"}, "values": {"net_doping_per_cm3": [1e+18, 1e+19, 1e+20, 1e+21], "seebeck_coefficient_microvolt_per_K": {"300 K": [757, 559, 362, 172], "600 K": [834, 636, 438, 242], "900 K": [881, 682, 484, 288]}, "seebeck_coefficient_with_scattering_by_density_of_states_microvolt_per_K": {"300 K": [701, 503, 308, 134], "600 K": [796, 597, 400, 207], "900 K": [849, 651, 453, 258]}, "seebeck_coefficient_by_axis_microvolt_per_K": {"best conducting": {"300 K": [754, 556, 359, 171], "600 K": [829, 631, 433, 237], "900 K": [873, 674, 476, 279]}, "second": {"300 K": [766, 567, 370, 177], "600 K": [834, 636, 437, 241], "900 K": [876, 678, 479, null]}, "third": {"300 K": [749, 550, 353, 164], "600 K": [844, 646, 448, 256], "900 K": [902, 703, 505, 310]}}, "conductivity_over_relaxation_time_1e18_per_ohm_m_s": {"300 K": [0.0084, 0.084, 0.83, 7.5], "600 K": [0.006, 0.06, 0.6, 5.7], "900 K": [0.0049, 0.049, 0.49, 4.7]}, "conductivity_over_relaxation_time_by_axis_1e18_per_ohm_m_s": {"best conducting": {"300 K": [0.01, 0.1, 1.0, 9.0], "600 K": [0.0072, 0.072, 0.71, 6.7], "900 K": [0.0057, 0.057, 0.56, 5.4]}, "second": {"300 K": [0.0093, 0.093, 0.92, 8.5], "600 K": [0.0068, 0.068, 0.68, 6.5], "900 K": [0.0055, 0.055, 0.55, null]}, "third": {"300 K": [0.0056, 0.056, 0.55, 4.8], "600 K": [0.004, 0.04, 0.39, 3.8], "900 K": [0.0035, 0.035, 0.35, 3.4]}}, "fermi_level_below_the_valence_band_top_eV": {"300 K": [-0.17, -0.11, -0.05, 0.02], "600 K": [-0.39, -0.28, -0.16, -0.03], "900 K": [-0.64, -0.46, -0.28, -0.1]}, "conductivity_mass_in_electron_masses": {"300 K": [3.4, 3.4, 3.4, 3.8], "600 K": [4.7, 4.7, 4.7, 5.0], "900 K": [5.8, 5.8, 5.8, 6.0]}, "seebeck_mass_in_electron_masses": {"300 K": [7.7, 7.7, 7.7, 7.5], "600 K": [7.0, 7.0, 7.0, 6.9], "900 K": [6.7, 6.7, 6.7, 6.6]}, "highest_power_factor_over_relaxation_time_1e10_W_per_m_K2_s": {"300 K": 22, "600 K": 33, "900 K": 39}, "doping_at_that_power_factor_per_cm3": {"300 K": 1e+21, "600 K": 1e+21, "900 K": 1e+21}, "seebeck_coefficient_at_that_power_factor_microvolt_per_K": {"300 K": 175, "600 K": 242, "900 K": 288}, "gap_of_these_bands_eV": 4.1}, "ground_state": {"method": "r²SCAN", "program": "dft", "energy_above_hull_meV_per_atom": 0, "magnetic_order": "none"}, "notes_on_the_results": {"notes": ["The bands have a gap of 4.10 eV, against a gap of 4.13 eV without spin–orbit coupling. r²SCAN puts empty f bands too low and filled ones too high, so these results would be unreliable if the narrow f bands of La lay near a band edge, which this calculation doesn't tell.", "Within 0.3 eV of their top, the valence bands have maxima at a point near k = (0.38, 0.35, −0.3) (4 valleys), at the zone-boundary point k = (0.5, 0.5, −0.5) (one valley, shared by 2 bands, 0.11 eV lower), at the zone-boundary point k = (0, 0, 0.5) (one valley, 0.17 eV lower), at a point near k = (0.27, 0.27, −0.27) (4 valleys, 0.18 eV lower) and further off at other points. Here k is in the reciprocal axes of the conventional cell. Valleys with a barrier of under 15 meV between them count as one. Where two bands cross, the interpolation can make the crossing look like a valley.", "The sums count the calculated bands' states within 1.2 eV of the band edges, with BoltzTraP2's limit on the Fermi function's argument (fd._FD_XMAX) set to 60. For the second set, our script finds the mean squared velocity at each energy in bins of 0.005 meV, on up to eight randomly shifted k-meshes.", "BoltzTraP2 interpolated the bands from 793 k-points that symmetry leaves distinct, and misses further points near the edges by about 2 meV. The crystal's lattice planes lie up to 8.6 Å apart, so each k-point near a band edge was put on a line of 12 across the zone, at right angles to those planes. As a check, the sums were repeated with lines of half as many, and with a Fourier series that is smoother from one line to the next, each time with other random shifts. That changes the given tables of Seebeck coefficients and conductivities by 5% or less, with a coefficient's size taken as at least 86 μV/K and at most 500. Any that it changes by over 5%, or doesn't give, is null, as is an axis's coefficient wherever its conductivity is. So is any mass or power factor that rests on one, or itself changes by over 10%, or whose best doping isn't settled.", "The highest power factor is sought among the dopings of 10¹⁷ to 10²¹ per cm³ that give the coefficient the carriers' own sign, and leave the Fermi level within 0.5 eV of the gap. At 600 and 900 K it is still rising at one of those limits."]}, "run_times": {"this_property": ["r²SCAN+SOC single point with band energies, 3 runs (20 atoms, 36 k-points): from 34 s (bands at 40 k-points) to 1.9 min (bands at 191 k-points) on 16 vCPUs (AMD EPYC), summing to 3.9 min.", "r²SCAN+SOC single point with band energies, 3 runs (20 atoms, 36 k-points): from 87 s (bands at 161 k-points) to 3.1 min (bands at 162 k-points) on 16 vCPUs (Intel Xeon), summing to 6.4 min.", "BoltzTraP2, band interpolation and Boltzmann transport, 3 runs (20 atoms, 25 bands): from 25 s to 30 s (both of those: 793 irreducible k-points) on 4 vCPUs (AMD EPYC), summing to 81 s.", "BoltzTraP2, band interpolation and search for valleys (20 atoms, 25 bands, 315 irreducible k-points): 3 s on 4 vCPUs (Intel Xeon).", "Together these used 2.8 vCPU-hours."]}}